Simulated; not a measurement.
{"material": "amorphous Al₀.₉Sr₀.₁O₁.₄₅ on GaN", "family": "amorphous insulators on GaN and silicon carbide", "design": {"channel": "GaN", "host": "Al", "guest": "Sr", "share": 0.1, "nitrogen": 0}, "what": "one periodic stack of amorphous Al₀.₉Sr₀.₁O₁.₄₅ and GaN(0001), with two interfaces", "formula": "Al46Ga120Sr5H18N120O83", "method": "Quenched from the melt with the learned potential PET-MAD, and partly relaxed in r²SCAN with the channel's inner planes held. The barriers use this stack's line-up, HSE06 edges for the channel, and dielectric-dependent PBE0 edges for the vibrating glass. The channel is two mirrored halves, whose backs are capped with hydrogen and face each other across a gap.", "check_against_measurements": {"summary": "Barriers for holes were compared with 18 photoemission values from three groups, mostly of simple oxides on GaN. A change of insulator within one group's values was 0.63 eV off, against 1.03 eV for predicting no change, but among the metal oxides alone it was hardly better than predicting no change. Barriers for electrons failed the same check (1.6 eV off, no better than no change), and oxynitrides, the interface's own dipole and the other properties are unchecked.", "properties": {"barrier for holes": {"bar": "missed, with an error in a change of 0.63 eV, where 0.5 was allowed and predicting no change gives 1.03", "least_change_taken_as_resolved": "0.65 eV"}}, "failed": {"barrier for electrons": "an error in a change of 1.63 eV, against a bar of 0.50 and 1.60 for predicting no change"}}, "known_limit": "Against 12 measured cases on GaN and SiC, ten of this method's conduction edges were within about 0.8 eV, as often high as low. MgO's was about 3 eV too low, and that of an oxide of Al and Ti 1.5 eV too high. So a change in the barrier for electrons between insulators was no better than predicting none.", "caveats": ["By our own rule, a cell is partly crystallised if its cations' strongest Bragg peak is over half a perfect crystal's. Glassy ones have 0.15 to 0.4 of it, and some lie between.", "The hybrid's gaps of these glasses can miss those of real films by about 2 eV either way. Silica's is 9.9 eV against a measured 8.9 (Afanas'ev and Stesmans, 2000), and MgO's barriers on GaN are 2.3 eV for holes and 0.1 for electrons, against a measured 1.2 and 2.8 (Supardan and colleagues, 2019)."], "against_photoemission": "This very pair wasn't compared. In the check's Al₂O₃ on GaN, the insulator's conduction edge over the channel's valence edge is 0.13 eV above the median of 3 series of measurements (whose values span 0.8 eV), and the barrier for holes is within 0.1 eV of the median of 2 series of measurements (whose values span 0.8 eV). This design may miss by another amount.", "quench_ps": 13.8, "partly_crystallised": false, "strongest_bragg_peak_of_the_cations": 0.184, "barriers_ev": {"electrons": 2.198, "holes": 1.806}, "r2scan_gap_at_one_k_point_ev": 2.227, "largest_force_left_ev_angstrom": 0.021, "structure_from_learned_potential": {"lattice_angstrom": [[9.567, 5.524, 0.0], [-9.567, 5.524, 0.0], [0.0, 0.0, 47.303]], "sites_fractional": [["Ga", 0.0021, 0.5043, 0.5944], ["Ga", 0.18, 0.837, 0.5929], ["Ga", 0.0128, 0.0093, 0.5933], ["Ga", 0.173, 0.3406, 0.5907], ["Ga", 0.3392, 0.6713, 0.5918], ["Ga", 0.3426, 0.1668, 0.5916], ["Ga", 0.5017, 0.4998, 0.5925], ["Ga", 0.6729, 0.8394, 0.5919], ["Ga", 0.5065, 0.0013, 0.5919], ["Ga", 0.6715, 0.3368, 0.5916], ["Ga", 0.8333, 0.6738, 0.5967], ["Ga", 0.8398, 0.1697, 0.5913], ["N", 0.1692, 0.665, 0.5795], ["N", 0.3411, 0.0016, 0.5778], ["N", 0.1763, 0.1736, 0.5792], ["N", 0.338, 0.5043, 0.5785], ["N", 0.5057, 0.835, 0.5783], ["N", 0.5051, 0.3357, 0.5789], ["N", 0.669, 0.6691, 0.5803], ["N", 0.8438, 0.0044, 0.5797], ["N", 0.6731, 0.1685, 0.579], ["N", 0.838, 0.5103, 0.5803], ["N", 0.0067, 0.8376, 0.5822], ["N", 0.0046, 0.3392, 0.579], ["Ga", 0.1665, 0.6658, 0.5383], ["Ga", 0.3341, 0.9999, 0.5375], ["Ga", 0.1679, 0.1673, 0.5379], ["Ga", 0.3342, 0.5008, 0.5376], ["Ga", 0.5005, 0.8335, 0.5376], ["Ga", 0.5006, 0.3336, 0.5379], ["Ga", 0.6673, 0.6666, 0.5387], ["Ga", 0.8349, 0.0006, 0.538], ["Ga", 0.667, 0.1665, 0.5379], ["Ga", 0.8344, 0.5023, 0.5389], ["Ga", 0.0004, 0.8331, 0.5393], ["Ga", 0.0006, 0.335, 0.5379], ["N", 0.0, 0.5, 0.5247], ["N", 0.1667, 0.8333, 0.5247], ["N", 0.0, 0.0, 0.5247], ["N", 0.1667, 0.3333, 0.5247], ["N", 0.3333, 0.6667, 0.5247], ["N", 0.3333, 0.1667, 0.5247], ["N", 0.5, 0.5, 0.5247], ["N", 0.6667, 0.8333, 0.5247], ["N", 0.5, 0.0, 0.5247], ["N", 0.6667, 0.3333, 0.5247], ["N", 0.8333, 0.6667, 0.5247], ["N", 0.8333, 0.1667, 0.5247], ["Ga", 0.0, 0.5, 0.4833], ["Ga", 0.1667, 0.8333, 0.4833], ["Ga", 0.0, 0.0, 0.4833], ["Ga", 0.1667, 0.3333, 0.4833], ["Ga", 0.3333, 0.6667, 0.4833], ["Ga", 0.3333, 0.1667, 0.4833], ["Ga", 0.5, 0.5, 0.4833], ["Ga", 0.6667, 0.8333, 0.4833], ["Ga", 0.5, 0.0, 0.4833], ["Ga", 0.6667, 0.3333, 0.4833], ["Ga", 0.8333, 0.6667, 0.4833], ["Ga", 0.8333, 0.1667, 0.4833], ["N", 0.1667, 0.6667, 0.4698], ["N", 0.3333, 1.0, 0.4698], ["N", 0.1667, 0.1667, 0.4698], ["N", 0.3333, 0.5, 0.4698], ["N", 0.5, 0.8333, 0.4698], ["N", 0.5, 0.3333, 0.4698], ["N", 0.6667, 0.6667, 0.4698], ["N", 0.8333, 1.0, 0.4698], ["N", 0.6667, 0.1667, 0.4698], ["N", 0.8333, 0.5, 0.4698], ["N", 0.0, 0.8333, 0.4698], ["N", 1.0, 0.3333, 0.4698], ["Ga", 0.1667, 0.6667, 0.4284], ["Ga", 0.3333, 1.0, 0.4284], ["Ga", 0.1667, 0.1667, 0.4284], ["Ga", 0.3333, 0.5, 0.4284], ["Ga", 0.5, 0.8333, 0.4284], ["Ga", 0.5, 0.3333, 0.4284], ["Ga", 0.6667, 0.6667, 0.4284], ["Ga", 0.8333, 1.0, 0.4284], ["Ga", 0.6667, 0.1667, 0.4284], ["Ga", 0.8333, 0.5, 0.4284], ["Ga", 0.0, 0.8333, 0.4284], ["Ga", 1.0, 0.3333, 0.4284], ["N", 0.0, 0.5, 0.4149], ["N", 0.1667, 0.8333, 0.4149], ["N", 0.0, 0.0, 0.4149], ["N", 0.1667, 0.3333, 0.4149], ["N", 0.3333, 0.6667, 0.4149], ["N", 0.3333, 0.1667, 0.4149], ["N", 0.5, 0.5, 0.4149], ["N", 0.6667, 0.8333, 0.4149], ["N", 0.5, 0.0, 0.4149], ["N", 0.6667, 0.3333, 0.4149], ["N", 0.8333, 0.6667, 0.4149], ["N", 0.8333, 0.1667, 0.4149], ["Ga", 0.0, 0.5, 0.3735], ["Ga", 0.1667, 0.8333, 0.3735], ["Ga", 0.0, 0.0, 0.3735], ["Ga", 0.1667, 0.3333, 0.3735], ["Ga", 0.3333, 0.6667, 0.3735], ["Ga", 0.3333, 0.1667, 0.3735], ["Ga", 0.5, 0.5, 0.3735], ["Ga", 0.6667, 0.8333, 0.3735], ["Ga", 0.5, 0.0, 0.3735], ["Ga", 0.6667, 0.3333, 0.3735], ["Ga", 0.8333, 0.6667, 0.3735], ["Ga", 0.8333, 0.1667, 0.3735], ["N", 0.1667, 0.6667, 0.36], ["N", 0.3333, 1.0, 0.36], ["N", 0.1667, 0.1667, 0.36], ["N", 0.3333, 0.5, 0.36], ["N", 0.5, 0.8333, 0.36], ["N", 0.5, 0.3333, 0.36], ["N", 0.6667, 0.6667, 0.36], ["N", 0.8333, 1.0, 0.36], ["N", 0.6667, 0.1667, 0.36], ["N", 0.8333, 0.5, 0.36], ["N", 0.0, 0.8333, 0.36], ["N", 1.0, 0.3333, 0.36], ["H", 0.3333, 1.0, 0.3384], ["H", 0.1667, 0.1667, 0.3384], ["H", 0.3333, 0.5, 0.3384], ["H", 0.5, 0.8333, 0.3384], ["H", 0.6667, 0.6667, 0.3384], ["H", 0.6667, 0.1667, 0.3384], ["H", 0.8333, 0.5, 0.3384], ["H", 0.0, 0.8333, 0.3384], ["H", 1.0, 0.3333, 0.3384], ["Ga", 0.9979, 0.4992, 0.9984], ["Ga", 0.168, 0.8355, 0.9949], ["Ga", 0.0006, 0.0031, 0.0044], ["Ga", 0.1655, 0.3311, 0.0013], ["Ga", 0.3383, 0.6676, 0.0011], ["Ga", 0.3335, 0.1638, 1.0], ["Ga", 0.4976, 0.495, 0.0026], ["Ga", 0.6701, 0.8345, 0.0025], ["Ga", 0.4997, 0.9957, 0.9985], ["Ga", 0.663, 0.3289, 0.9978], ["Ga", 0.8257, 0.657, 0.9998], ["Ga", 0.8335, 0.1665, 0.0006], ["N", 0.1672, 0.6688, 0.0104], ["N", 0.3313, 0.9943, 0.0125], ["N", 0.17, 0.169, 0.015], ["N", 0.3309, 0.498, 0.0145], ["N", 0.5019, 0.8318, 0.0148], ["N", 0.498, 0.3286, 0.0144], ["N", 0.6647, 0.6645, 0.0142], ["N", 0.833, 0.0014, 0.0156], ["N", 0.6652, 0.164, 0.0125], ["N", 0.832, 0.4947, 0.0132], ["N", 0.9982, 0.8284, 0.0115], ["N", 0.9999, 0.3347, 0.0136], ["Ga", 0.1665, 0.6675, 0.0536], ["Ga", 0.3328, 0.9985, 0.0539], ["Ga", 0.1684, 0.1681, 0.0557], ["Ga", 0.333, 0.4997, 0.0554], ["Ga", 0.5002, 0.8337, 0.0553], ["Ga", 0.5, 0.3319, 0.055], ["Ga", 0.6667, 0.6665, 0.0553], ["Ga", 0.8329, 0.0006, 0.0561], ["Ga", 0.666, 0.1664, 0.0541], ["Ga", 0.8328, 0.4984, 0.0544], ["Ga", 0.0005, 0.8314, 0.0541], ["Ga", 0.9998, 0.3338, 0.0548], ["N", 0.0, 0.5, 0.0684], ["N", 0.1667, 0.8333, 0.0684], ["N", 0.0, 0.0, 0.0684], ["N", 0.1667, 0.3333, 0.0684], ["N", 0.3333, 0.6667, 0.0684], ["N", 0.3333, 0.1667, 0.0684], ["N", 0.5, 0.5, 0.0684], ["N", 0.6667, 0.8333, 0.0684], ["N", 0.5, 0.0, 0.0684], ["N", 0.6667, 0.3333, 0.0684], ["N", 0.8333, 0.6667, 0.0684], ["N", 0.8333, 0.1667, 0.0684], ["Ga", 0.0, 0.5, 0.1098], ["Ga", 0.1667, 0.8333, 0.1098], ["Ga", 0.0, 0.0, 0.1098], ["Ga", 0.1667, 0.3333, 0.1098], ["Ga", 0.3333, 0.6667, 0.1098], ["Ga", 0.3333, 0.1667, 0.1098], ["Ga", 0.5, 0.5, 0.1098], ["Ga", 0.6667, 0.8333, 0.1098], ["Ga", 0.5, 0.0, 0.1098], ["Ga", 0.6667, 0.3333, 0.1098], ["Ga", 0.8333, 0.6667, 0.1098], ["Ga", 0.8333, 0.1667, 0.1098], ["N", 0.1667, 0.6667, 0.1233], ["N", 0.3333, 1.0, 0.1233], ["N", 0.1667, 0.1667, 0.1233], ["N", 0.3333, 0.5, 0.1233], ["N", 0.5, 0.8333, 0.1233], ["N", 0.5, 0.3333, 0.1233], ["N", 0.6667, 0.6667, 0.1233], ["N", 0.8333, 1.0, 0.1233], ["N", 0.6667, 0.1667, 0.1233], ["N", 0.8333, 0.5, 0.1233], ["N", 0.0, 0.8333, 0.1233], ["N", 1.0, 0.3333, 0.1233], ["Ga", 0.1667, 0.6667, 0.1647], ["Ga", 0.3333, 1.0, 0.1647], ["Ga", 0.1667, 0.1667, 0.1647], ["Ga", 0.3333, 0.5, 0.1647], ["Ga", 0.5, 0.8333, 0.1647], ["Ga", 0.5, 0.3333, 0.1647], ["Ga", 0.6667, 0.6667, 0.1647], ["Ga", 0.8333, 1.0, 0.1647], ["Ga", 0.6667, 0.1667, 0.1647], ["Ga", 0.8333, 0.5, 0.1647], ["Ga", 0.0, 0.8333, 0.1647], ["Ga", 1.0, 0.3333, 0.1647], ["N", 0.0, 0.5, 0.1782], ["N", 0.1667, 0.8333, 0.1782], ["N", 0.0, 0.0, 0.1782], ["N", 0.1667, 0.3333, 0.1782], ["N", 0.3333, 0.6667, 0.1782], ["N", 0.3333, 0.1667, 0.1782], ["N", 0.5, 0.5, 0.1782], ["N", 0.6667, 0.8333, 0.1782], ["N", 0.5, 0.0, 0.1782], ["N", 0.6667, 0.3333, 0.1782], ["N", 0.8333, 0.6667, 0.1782], ["N", 0.8333, 0.1667, 0.1782], ["Ga", 0.0, 0.5, 0.2196], ["Ga", 0.1667, 0.8333, 0.2196], ["Ga", 0.0, 0.0, 0.2196], ["Ga", 0.1667, 0.3333, 0.2196], ["Ga", 0.3333, 0.6667, 0.2196], ["Ga", 0.3333, 0.1667, 0.2196], ["Ga", 0.5, 0.5, 0.2196], ["Ga", 0.6667, 0.8333, 0.2196], ["Ga", 0.5, 0.0, 0.2196], ["Ga", 0.6667, 0.3333, 0.2196], ["Ga", 0.8333, 0.6667, 0.2196], ["Ga", 0.8333, 0.1667, 0.2196], ["N", 0.1667, 0.6667, 0.2331], ["N", 0.3333, 1.0, 0.2331], ["N", 0.1667, 0.1667, 0.2331], ["N", 0.3333, 0.5, 0.2331], ["N", 0.5, 0.8333, 0.2331], ["N", 0.5, 0.3333, 0.2331], ["N", 0.6667, 0.6667, 0.2331], ["N", 0.8333, 1.0, 0.2331], ["N", 0.6667, 0.1667, 0.2331], ["N", 0.8333, 0.5, 0.2331], ["N", 0.0, 0.8333, 0.2331], ["N", 1.0, 0.3333, 0.2331], ["H", 0.3333, 1.0, 0.2547], ["H", 0.1667, 0.1667, 0.2547], ["H", 0.3333, 0.5, 0.2547], ["H", 0.5, 0.8333, 0.2547], ["H", 0.6667, 0.6667, 0.2547], ["H", 0.6667, 0.1667, 0.2547], ["H", 0.8333, 0.5, 0.2547], ["H", 0.0, 0.8333, 0.2547], ["H", 1.0, 0.3333, 0.2547], ["Al", 0.1438, 0.7096, 0.7963], ["Al", 0.4857, 0.6251, 0.7024], ["Al", 0.3586, 0.1427, 0.9286], ["O", 0.7884, 0.5474, 0.7503], ["O", 0.2253, 0.3173, 0.7336], ["O", 0.4668, 0.7444, 0.7226], ["O", 0.9361, 0.0947, 0.7342], ["O", 0.9676, 0.5703, 0.8565], ["O", 0.4567, 0.2844, 0.8177], ["O", 0.1866, 0.0736, 0.9149], ["O", 0.8251, 0.0613, 0.8261], ["O", 0.6835, 0.8681, 0.6307], ["O", 0.5561, 0.9464, 0.8218], ["Al", 0.1224, 0.1655, 0.753], ["Al", 0.6273, 0.1785, 0.6941], ["Al", 0.5205, 0.8269, 0.9489], ["Al", 0.3381, 0.495, 0.949], ["O", 0.7382, 0.862, 0.8681], ["O", 0.2937, 0.2132, 0.6811], ["O", 0.1238, 0.0879, 0.831], ["Al", 0.9059, 0.6182, 0.8249], ["O", 0.6025, 0.0589, 0.7212], ["Al", 0.4084, 0.1885, 0.7855], ["Sr", 0.9971, 0.9677, 0.8802], ["Al", 0.675, 0.713, 0.8465], ["O", 0.171, 0.364, 0.9612], ["O", 0.8872, 0.5767, 0.9117], ["O", 0.0636, 0.7902, 0.8238], ["Al", 0.6797, 0.9143, 0.8051], ["O", 0.8133, 0.6749, 0.8516], ["O", 0.3802, 0.9998, 0.9144], ["O", 0.0254, 0.3873, 0.9116], ["O", 0.231, 0.1283, 0.7761], ["O", 0.6826, 0.3282, 0.6297], ["Al", 0.5378, 0.6388, 0.9012], ["Al", 0.227, 0.3137, 0.6981], ["Al", 0.5128, 0.8203, 0.648], ["Sr", 0.54, 0.361, 0.6643], ["O", 0.7454, 0.4875, 0.8088], ["O", 0.5553, 0.3214, 0.7652], ["O", 0.1097, 0.8288, 0.8858], ["Al", 0.0257, 0.5412, 0.9225], ["O", 0.9933, 0.4769, 0.959], ["O", 0.4712, 0.469, 0.9636], ["O", 0.3423, 0.8802, 0.8599], ["O", 0.8756, 0.2014, 0.6308], ["Al", 0.3719, 0.8757, 0.8222], ["O", 0.3171, 0.3039, 0.8637], ["O", 0.8739, 0.8951, 0.6825], ["O", 0.314, 0.9195, 0.7228], ["O", 0.841, 0.0427, 0.9123], ["Al", 0.3643, 0.963, 0.6517], ["Al", 0.6054, 0.1916, 0.7485], ["O", 0.4159, 0.8534, 0.6747], ["O", 0.0529, 0.2019, 0.6818], ["O", 0.0178, 0.2027, 0.7813], ["O", 0.0547, 0.0704, 0.6331], ["O", 0.4546, 0.0721, 0.7675], ["O", 0.5209, 0.5993, 0.8652], ["O", 0.457, 0.1048, 0.679], ["O", 0.7834, 0.2824, 0.678], ["O", 0.7832, 0.2707, 0.7627], ["Al", 0.128, 0.9555, 0.8007], ["O", 0.611, 0.2978, 0.7165], ["O", 0.3729, 0.6647, 0.6307], ["O", 0.981, 0.5609, 0.7929], ["O", 0.5784, 0.7193, 0.6712], ["O", 0.9754, 0.4914, 0.6336], ["Sr", 0.2298, 0.4695, 0.8731], ["Al", 0.8499, 0.003, 0.9473], ["Al", 0.6291, 0.3474, 0.8309], ["Al", 0.209, 0.8413, 0.9167], ["O", 0.331, 0.484, 0.6824], ["O", 0.7265, 0.9776, 0.7715], ["Al", 0.4554, 0.8869, 0.7113], ["Sr", 0.0246, 0.7054, 0.6604], ["Al", 0.8219, 0.5546, 0.8762], ["O", 0.8234, 0.705, 0.6362], ["O", 0.4679, 0.4721, 0.6306], ["O", 0.701, 0.2428, 0.8288], ["Al", 0.311, 0.168, 0.8405], ["O", 0.2889, 0.1219, 0.9628], ["O", 0.9253, 0.8617, 0.9286], ["O", 0.4883, 0.9528, 0.9615], ["O", 0.1266, 0.04, 0.7205], ["O", 0.5049, 0.9707, 0.63], ["O", 0.6268, 0.0488, 0.8761], ["Al", 0.8292, 0.3289, 0.6438], ["O", 0.1407, 0.8447, 0.9536], ["O", 0.2198, 0.6885, 0.8292], ["Al", 0.8324, 0.6841, 0.9309], ["Al", 0.7526, 0.7957, 0.6562], ["O", 0.5566, 0.8051, 0.9128], ["Al", 0.6917, 0.0953, 0.8403], ["Al", 0.9795, 0.0397, 0.7032], ["O", 0.7712, 0.6028, 0.963], ["Al", 0.1439, 0.7507, 0.8566], ["O", 0.9614, 0.9376, 0.7916], ["Al", 0.5975, 0.4445, 0.9443], ["Al", 0.004, 0.3261, 0.9465], ["Al", 0.4726, 0.3333, 0.8803], ["Al", 0.275, 0.0427, 0.7028], ["O", 0.346, 0.1328, 0.6297], ["O", 0.1338, 0.8417, 0.7725], ["O", 0.1943, 0.9504, 0.6713], ["O", 0.69, 0.8662, 0.9629], ["O", 0.0033, 0.0361, 0.9663], ["Al", 0.8167, 0.4505, 0.7768], ["O", 0.3853, 0.6636, 0.9627], ["O", 0.4325, 0.1612, 0.8668], ["Al", 0.9847, 0.0863, 0.81], ["O", 0.3277, 0.8025, 0.785], ["Sr", 0.7865, 0.7772, 0.7617], ["Al", 0.2072, 0.0945, 0.652], ["Al", 0.3056, 0.9099, 0.7605], ["Al", 0.1005, 0.9837, 0.9456], ["Al", 0.6922, 0.9464, 0.8927], ["O", 0.4793, 0.3147, 0.9171], ["O", 0.3713, 0.5168, 0.9135], ["O", 0.6594, 0.5938, 0.9161], ["Al", 0.8561, 0.1456, 0.7615], ["O", 0.31, 0.0177, 0.8156], ["O", 0.1905, 0.6759, 0.914], ["Al", 0.0247, 0.2078, 0.6456], ["O", 0.667, 0.7542, 0.8108], ["O", 0.2176, 0.8309, 0.6299], ["O", 0.6245, 0.3186, 0.9607], ["O", 0.1763, 0.3587, 0.6316], ["O", 0.6501, 0.4145, 0.8668], ["Al", 0.3396, 0.5024, 0.6448], ["Al", 0.6221, 0.4409, 0.7362], ["O", 0.8691, 0.1703, 0.9616], ["O", 0.5676, 0.5359, 0.7159], ["Al", 0.4516, 0.0241, 0.8802]]}, "structure_after_r2scan": {"lattice_angstrom": [[9.567, 5.524, 0.0], [-9.567, 5.524, 0.0], [0.0, 0.0, 47.303]], "sites_fractional": [["Ga", 0.999, 0.5015, 0.5951], ["Ga", 0.1769, 0.8342, 0.5933], ["Ga", 0.0099, 0.0075, 0.5934], ["Ga", 0.1704, 0.3385, 0.5909], ["Ga", 0.3368, 0.6691, 0.5919], ["Ga", 0.3397, 0.164, 0.592], ["Ga", 0.4987, 0.4973, 0.5929], ["Ga", 0.6697, 0.8374, 0.5923], ["Ga", 0.5038, 0.9994, 0.5924], ["Ga", 0.6691, 0.3357, 0.5919], ["Ga", 0.8304, 0.6722, 0.5969], ["Ga", 0.8371, 0.1682, 0.5915], ["N", 0.1666, 0.6624, 0.5797], ["N", 0.3386, 0.9991, 0.578], ["N", 0.1742, 0.1718, 0.5793], ["N", 0.3357, 0.5022, 0.5785], ["N", 0.5033, 0.8336, 0.5784], ["N", 0.5022, 0.3334, 0.579], ["N", 0.6663, 0.6674, 0.5805], ["N", 0.841, 0.0027, 0.5799], ["N", 0.6706, 0.167, 0.5792], ["N", 0.8359, 0.509, 0.5805], ["N", 0.0043, 0.8361, 0.5822], ["N", 0.0022, 0.3372, 0.5791], ["Ga", 0.1661, 0.6654, 0.5385], ["Ga", 0.334, 0.9995, 0.5377], ["Ga", 0.1678, 0.1673, 0.538], ["Ga", 0.334, 0.5006, 0.5377], ["Ga", 0.5002, 0.8334, 0.5378], ["Ga", 0.5002, 0.3333, 0.5381], ["Ga", 0.6671, 0.6664, 0.5388], ["Ga", 0.8346, 0.0004, 0.5382], ["Ga", 0.6666, 0.1664, 0.5381], ["Ga", 0.8344, 0.5023, 0.5391], ["Ga", 0.0002, 0.833, 0.5395], ["Ga", 0.0003, 0.3349, 0.5381], ["N", 0.0, 0.5, 0.5247], ["N", 0.1667, 0.8333, 0.5247], ["N", 0.0, 0.0, 0.5247], ["N", 0.1667, 0.3333, 0.5247], ["N", 0.3333, 0.6667, 0.5247], ["N", 0.3333, 0.1667, 0.5247], ["N", 0.5, 0.5, 0.5247], ["N", 0.6667, 0.8333, 0.5247], ["N", 0.5, 0.0, 0.5247], ["N", 0.6667, 0.3333, 0.5247], ["N", 0.8333, 0.6667, 0.5247], ["N", 0.8333, 0.1667, 0.5247], ["Ga", 0.0, 0.5, 0.4833], ["Ga", 0.1667, 0.8333, 0.4833], ["Ga", 0.0, 0.0, 0.4833], ["Ga", 0.1667, 0.3333, 0.4833], ["Ga", 0.3333, 0.6667, 0.4833], ["Ga", 0.3333, 0.1667, 0.4833], ["Ga", 0.5, 0.5, 0.4833], ["Ga", 0.6667, 0.8333, 0.4833], ["Ga", 0.5, 0.0, 0.4833], ["Ga", 0.6667, 0.3333, 0.4833], ["Ga", 0.8333, 0.6667, 0.4833], ["Ga", 0.8333, 0.1667, 0.4833], ["N", 0.1667, 0.6667, 0.4698], ["N", 0.3333, 1.0, 0.4698], ["N", 0.1667, 0.1667, 0.4698], ["N", 0.3333, 0.5, 0.4698], ["N", 0.5, 0.8333, 0.4698], ["N", 0.5, 0.3333, 0.4698], ["N", 0.6667, 0.6667, 0.4698], ["N", 0.8333, 1.0, 0.4698], ["N", 0.6667, 0.1667, 0.4698], ["N", 0.8333, 0.5, 0.4698], ["N", 0.0, 0.8333, 0.4698], ["N", 1.0, 0.3333, 0.4698], ["Ga", 0.1667, 0.6667, 0.4284], ["Ga", 0.3333, 1.0, 0.4284], ["Ga", 0.1667, 0.1667, 0.4284], ["Ga", 0.3333, 0.5, 0.4284], ["Ga", 0.5, 0.8333, 0.4284], ["Ga", 0.5, 0.3333, 0.4284], ["Ga", 0.6667, 0.6667, 0.4284], ["Ga", 0.8333, 1.0, 0.4284], ["Ga", 0.6667, 0.1667, 0.4284], ["Ga", 0.8333, 0.5, 0.4284], ["Ga", 0.0, 0.8333, 0.4284], ["Ga", 1.0, 0.3333, 0.4284], ["N", 0.0, 0.5, 0.4149], ["N", 0.1667, 0.8333, 0.4149], ["N", 0.0, 0.0, 0.4149], ["N", 0.1667, 0.3333, 0.4149], ["N", 0.3333, 0.6667, 0.4149], ["N", 0.3333, 0.1667, 0.4149], ["N", 0.5, 0.5, 0.4149], ["N", 0.6667, 0.8333, 0.4149], ["N", 0.5, 0.0, 0.4149], ["N", 0.6667, 0.3333, 0.4149], ["N", 0.8333, 0.6667, 0.4149], ["N", 0.8333, 0.1667, 0.4149], ["Ga", 0.0, 0.5, 0.3735], ["Ga", 0.1667, 0.8333, 0.3735], ["Ga", 0.0, 0.0, 0.3735], ["Ga", 0.1667, 0.3333, 0.3735], ["Ga", 0.3333, 0.6667, 0.3735], ["Ga", 0.3333, 0.1667, 0.3735], ["Ga", 0.5, 0.5, 0.3735], ["Ga", 0.6667, 0.8333, 0.3735], ["Ga", 0.5, 0.0, 0.3735], ["Ga", 0.6667, 0.3333, 0.3735], ["Ga", 0.8333, 0.6667, 0.3735], ["Ga", 0.8333, 0.1667, 0.3735], ["N", 0.1667, 0.6667, 0.36], ["N", 0.3333, 1.0, 0.36], ["N", 0.1667, 0.1667, 0.36], ["N", 0.3333, 0.5, 0.36], ["N", 0.5, 0.8333, 0.36], ["N", 0.5, 0.3333, 0.36], ["N", 0.6667, 0.6667, 0.36], ["N", 0.8333, 1.0, 0.36], ["N", 0.6667, 0.1667, 0.36], ["N", 0.8333, 0.5, 0.36], ["N", 0.0, 0.8333, 0.36], ["N", 1.0, 0.3333, 0.36], ["H", 0.3333, 1.0, 0.3384], ["H", 0.1667, 0.1667, 0.3384], ["H", 0.3333, 0.5, 0.3384], ["H", 0.5, 0.8333, 0.3384], ["H", 0.6667, 0.6667, 0.3384], ["H", 0.6667, 0.1667, 0.3384], ["H", 0.8333, 0.5, 0.3384], ["H", 0.0, 0.8333, 0.3384], ["H", 1.0, 0.3333, 0.3384], ["Ga", 0.995, 0.4989, 0.9983], ["Ga", 0.1645, 0.836, 0.9949], ["Ga", 0.9977, 0.0039, 0.0045], ["Ga", 0.1626, 0.3317, 0.0013], ["Ga", 0.3355, 0.6685, 0.0013], ["Ga", 0.3306, 0.164, 1.0], ["Ga", 0.4947, 0.4955, 0.0025], ["Ga", 0.667, 0.8348, 0.0024], ["Ga", 0.4968, 0.9969, 0.9987], ["Ga", 0.6607, 0.33, 0.9978], ["Ga", 0.8226, 0.6576, 0.9997], ["Ga", 0.8309, 0.166, 0.0005], ["N", 0.1644, 0.6691, 0.0104], ["N", 0.3284, 0.9947, 0.0127], ["N", 0.1677, 0.1699, 0.015], ["N", 0.3284, 0.4987, 0.0145], ["N", 0.4995, 0.8327, 0.0149], ["N", 0.4955, 0.3293, 0.0144], ["N", 0.6618, 0.6651, 0.0143], ["N", 0.83, 0.0014, 0.0157], ["N", 0.6635, 0.1651, 0.0125], ["N", 0.83, 0.4959, 0.0132], ["N", 0.9956, 0.8292, 0.0116], ["N", 0.9973, 0.3348, 0.0136], ["Ga", 0.1659, 0.6676, 0.0535], ["Ga", 0.3325, 0.9986, 0.0539], ["Ga", 0.1684, 0.1684, 0.0556], ["Ga", 0.3327, 0.4998, 0.0554], ["Ga", 0.5, 0.8339, 0.0553], ["Ga", 0.4996, 0.332, 0.055], ["Ga", 0.6664, 0.6666, 0.0553], ["Ga", 0.8324, 0.0006, 0.0561], ["Ga", 0.6658, 0.1666, 0.054], ["Ga", 0.8325, 0.4985, 0.0543], ["Ga", 0.0, 0.8315, 0.054], ["Ga", 0.9995, 0.3338, 0.0547], ["N", 0.0, 0.5, 0.0684], ["N", 0.1667, 0.8333, 0.0684], ["N", 0.0, 0.0, 0.0684], ["N", 0.1667, 0.3333, 0.0684], ["N", 0.3333, 0.6667, 0.0684], ["N", 0.3333, 0.1667, 0.0684], ["N", 0.5, 0.5, 0.0684], ["N", 0.6667, 0.8333, 0.0684], ["N", 0.5, 0.0, 0.0684], ["N", 0.6667, 0.3333, 0.0684], ["N", 0.8333, 0.6667, 0.0684], ["N", 0.8333, 0.1667, 0.0684], ["Ga", 0.0, 0.5, 0.1098], ["Ga", 0.1667, 0.8333, 0.1098], ["Ga", 0.0, 0.0, 0.1098], ["Ga", 0.1667, 0.3333, 0.1098], ["Ga", 0.3333, 0.6667, 0.1098], ["Ga", 0.3333, 0.1667, 0.1098], ["Ga", 0.5, 0.5, 0.1098], ["Ga", 0.6667, 0.8333, 0.1098], ["Ga", 0.5, 0.0, 0.1098], ["Ga", 0.6667, 0.3333, 0.1098], ["Ga", 0.8333, 0.6667, 0.1098], ["Ga", 0.8333, 0.1667, 0.1098], ["N", 0.1667, 0.6667, 0.1233], ["N", 0.3333, 1.0, 0.1233], ["N", 0.1667, 0.1667, 0.1233], ["N", 0.3333, 0.5, 0.1233], ["N", 0.5, 0.8333, 0.1233], ["N", 0.5, 0.3333, 0.1233], ["N", 0.6667, 0.6667, 0.1233], ["N", 0.8333, 1.0, 0.1233], ["N", 0.6667, 0.1667, 0.1233], ["N", 0.8333, 0.5, 0.1233], ["N", 0.0, 0.8333, 0.1233], ["N", 1.0, 0.3333, 0.1233], ["Ga", 0.1667, 0.6667, 0.1647], ["Ga", 0.3333, 1.0, 0.1647], ["Ga", 0.1667, 0.1667, 0.1647], ["Ga", 0.3333, 0.5, 0.1647], ["Ga", 0.5, 0.8333, 0.1647], ["Ga", 0.5, 0.3333, 0.1647], ["Ga", 0.6667, 0.6667, 0.1647], ["Ga", 0.8333, 1.0, 0.1647], ["Ga", 0.6667, 0.1667, 0.1647], ["Ga", 0.8333, 0.5, 0.1647], ["Ga", 0.0, 0.8333, 0.1647], ["Ga", 1.0, 0.3333, 0.1647], ["N", 0.0, 0.5, 0.1782], ["N", 0.1667, 0.8333, 0.1782], ["N", 0.0, 0.0, 0.1782], ["N", 0.1667, 0.3333, 0.1782], ["N", 0.3333, 0.6667, 0.1782], ["N", 0.3333, 0.1667, 0.1782], ["N", 0.5, 0.5, 0.1782], ["N", 0.6667, 0.8333, 0.1782], ["N", 0.5, 0.0, 0.1782], ["N", 0.6667, 0.3333, 0.1782], ["N", 0.8333, 0.6667, 0.1782], ["N", 0.8333, 0.1667, 0.1782], ["Ga", 0.0, 0.5, 0.2196], ["Ga", 0.1667, 0.8333, 0.2196], ["Ga", 0.0, 0.0, 0.2196], ["Ga", 0.1667, 0.3333, 0.2196], ["Ga", 0.3333, 0.6667, 0.2196], ["Ga", 0.3333, 0.1667, 0.2196], ["Ga", 0.5, 0.5, 0.2196], ["Ga", 0.6667, 0.8333, 0.2196], ["Ga", 0.5, 0.0, 0.2196], ["Ga", 0.6667, 0.3333, 0.2196], ["Ga", 0.8333, 0.6667, 0.2196], ["Ga", 0.8333, 0.1667, 0.2196], ["N", 0.1667, 0.6667, 0.2331], ["N", 0.3333, 1.0, 0.2331], ["N", 0.1667, 0.1667, 0.2331], ["N", 0.3333, 0.5, 0.2331], ["N", 0.5, 0.8333, 0.2331], ["N", 0.5, 0.3333, 0.2331], ["N", 0.6667, 0.6667, 0.2331], ["N", 0.8333, 1.0, 0.2331], ["N", 0.6667, 0.1667, 0.2331], ["N", 0.8333, 0.5, 0.2331], ["N", 0.0, 0.8333, 0.2331], ["N", 1.0, 0.3333, 0.2331], ["H", 0.3333, 1.0, 0.2547], ["H", 0.1667, 0.1667, 0.2547], ["H", 0.3333, 0.5, 0.2547], ["H", 0.5, 0.8333, 0.2547], ["H", 0.6667, 0.6667, 0.2547], ["H", 0.6667, 0.1667, 0.2547], ["H", 0.8333, 0.5, 0.2547], ["H", 0.0, 0.8333, 0.2547], ["H", 1.0, 0.3333, 0.2547], ["Al", 0.1245, 0.6993, 0.7968], ["Al", 0.4733, 0.6159, 0.7026], ["Al", 0.3461, 0.1369, 0.9288], ["O", 0.7714, 0.5383, 0.7508], ["O", 0.2131, 0.3145, 0.7336], ["O", 0.4511, 0.7322, 0.7231], ["O", 0.9257, 0.0916, 0.7343], ["O", 0.9475, 0.5658, 0.857], ["O", 0.4359, 0.2808, 0.8177], ["O", 0.1747, 0.0727, 0.9153], ["O", 0.808, 0.0631, 0.8253], ["O", 0.6742, 0.8615, 0.6311], ["O", 0.5384, 0.9441, 0.8215], ["Al", 0.1095, 0.1641, 0.7532], ["Al", 0.6117, 0.1673, 0.6949], ["Al", 0.5135, 0.8289, 0.949], ["Al", 0.3307, 0.4953, 0.9489], ["O", 0.7285, 0.868, 0.8675], ["O", 0.2826, 0.2087, 0.6807], ["O", 0.1074, 0.0886, 0.8319], ["Al", 0.8873, 0.6145, 0.8255], ["O", 0.5858, 0.0475, 0.722], ["Al", 0.3888, 0.1752, 0.7866], ["Sr", 0.9843, 0.9688, 0.8803], ["Al", 0.6611, 0.7167, 0.8467], ["O", 0.1643, 0.3642, 0.9614], ["O", 0.8718, 0.5727, 0.912], ["O", 0.0458, 0.7846, 0.824], ["Al", 0.6628, 0.9132, 0.8049], ["O", 0.7949, 0.6722, 0.8522], ["O", 0.3649, 0.9932, 0.9144], ["O", 0.013, 0.383, 0.9115], ["O", 0.2127, 0.1209, 0.7762], ["O", 0.6747, 0.3244, 0.6299], ["Al", 0.5259, 0.6407, 0.9011], ["Al", 0.2167, 0.3082, 0.6981], ["Al", 0.5047, 0.8147, 0.6484], ["Sr", 0.5297, 0.3533, 0.6649], ["O", 0.7268, 0.4887, 0.809], ["O", 0.5423, 0.311, 0.7667], ["O", 0.0925, 0.8247, 0.8862], ["Al", 0.0106, 0.5351, 0.9222], ["O", 0.9843, 0.4734, 0.9591], ["O", 0.4623, 0.4669, 0.9637], ["O", 0.3244, 0.8752, 0.8599], ["O", 0.8683, 0.1972, 0.6312], ["Al", 0.3534, 0.868, 0.8223], ["O", 0.3055, 0.3071, 0.8644], ["O", 0.8625, 0.8925, 0.6826], ["O", 0.2962, 0.9049, 0.7227], ["O", 0.8293, 0.044, 0.9122], ["Al", 0.3546, 0.9565, 0.6519], ["Al", 0.5885, 0.1799, 0.7494], ["O", 0.4072, 0.8469, 0.675], ["O", 0.0425, 0.1986, 0.682], ["O", 0.0037, 0.1982, 0.7814], ["O", 0.0481, 0.0675, 0.633], ["O", 0.4329, 0.0609, 0.767], ["O", 0.5057, 0.609, 0.8651], ["O", 0.4417, 0.0954, 0.6798], ["O", 0.7664, 0.2706, 0.6783], ["O", 0.7679, 0.2618, 0.7631], ["Al", 0.1109, 0.9487, 0.8003], ["O", 0.5945, 0.2858, 0.7174], ["O", 0.3674, 0.6596, 0.6307], ["O", 0.9612, 0.5503, 0.794], ["O", 0.5695, 0.7124, 0.6718], ["O", 0.9662, 0.4847, 0.6341], ["Sr", 0.226, 0.4783, 0.8718], ["Al", 0.8425, 0.9978, 0.9465], ["Al", 0.609, 0.3475, 0.8305], ["Al", 0.194, 0.8352, 0.9165], ["O", 0.3199, 0.4785, 0.6822], ["O", 0.7114, 0.9723, 0.7711], ["Al", 0.4408, 0.8751, 0.7118], ["Sr", 0.0157, 0.6978, 0.6615], ["Al", 0.8023, 0.5508, 0.8768], ["O", 0.8175, 0.7021, 0.6364], ["O", 0.4604, 0.4656, 0.6308], ["O", 0.6769, 0.2396, 0.8274], ["Al", 0.2926, 0.1695, 0.8411], ["O", 0.2798, 0.116, 0.9632], ["O", 0.91, 0.8627, 0.9293], ["O", 0.4809, 0.9541, 0.9617], ["O", 0.1175, 0.0372, 0.7202], ["O", 0.4965, 0.9651, 0.6304], ["O", 0.6111, 0.0492, 0.8756], ["Al", 0.819, 0.3219, 0.6445], ["O", 0.1277, 0.8407, 0.9535], ["O", 0.2007, 0.6815, 0.83], ["Al", 0.8198, 0.6837, 0.9309], ["Al", 0.7436, 0.7903, 0.6565], ["O", 0.5474, 0.8078, 0.9128], ["Al", 0.6736, 0.0955, 0.8396], ["Al", 0.9689, 0.0355, 0.7034], ["O", 0.7612, 0.6044, 0.9631], ["Al", 0.1248, 0.7456, 0.8569], ["O", 0.9435, 0.9314, 0.7929], ["Al", 0.5873, 0.4416, 0.9442], ["Al", 0.9961, 0.323, 0.9462], ["Al", 0.4557, 0.3259, 0.8811], ["Al", 0.2622, 0.0324, 0.7029], ["O", 0.3373, 0.1236, 0.63], ["O", 0.1141, 0.8316, 0.7726], ["O", 0.182, 0.9434, 0.6712], ["O", 0.6819, 0.8664, 0.9631], ["O", 0.9955, 0.0349, 0.9667], ["Al", 0.7969, 0.4413, 0.7778], ["O", 0.3799, 0.6644, 0.9628], ["O", 0.4098, 0.1543, 0.8673], ["Al", 0.9685, 0.0828, 0.8103], ["O", 0.3081, 0.7924, 0.7854], ["Sr", 0.7651, 0.765, 0.7638], ["Al", 0.1984, 0.0886, 0.652], ["Al", 0.2853, 0.8975, 0.7603], ["Al", 0.0901, 0.9813, 0.9459], ["Al", 0.6808, 0.9502, 0.8923], ["O", 0.4677, 0.3092, 0.9177], ["O", 0.3613, 0.5169, 0.9135], ["O", 0.6469, 0.5928, 0.9159], ["Al", 0.8424, 0.1398, 0.7615], ["O", 0.2929, 0.0132, 0.8151], ["O", 0.1753, 0.6704, 0.9136], ["Al", 0.0181, 0.2044, 0.6457], ["O", 0.6493, 0.753, 0.8109], ["O", 0.2089, 0.8231, 0.6304], ["O", 0.6199, 0.3204, 0.9609], ["O", 0.1695, 0.3547, 0.6315], ["O", 0.6308, 0.4101, 0.8668], ["Al", 0.3326, 0.4969, 0.6448], ["Al", 0.6047, 0.4288, 0.7371], ["O", 0.8631, 0.1676, 0.9617], ["O", 0.5499, 0.5216, 0.7161], ["Al", 0.4341, 0.0193, 0.8799]]}, "definitions": "The barrier for holes is the channel's valence edge less the insulator's, and that for electrons is the insulator's conduction edge less the channel's. By our own rule, the glass's valence edge passes over one filled level for every 20 anions, which in oxides usually puts it 0.2 to 0.7 eV under the highest, and with nitrogen can put it further. Its conduction edge passes over up to as many empty levels that are spread over fewer than ten atoms.", "run_times": ["r²SCAN and HSE06 on the channel's crystal (4 atoms): 11 s on 16 vCPUs (Intel Xeon).", "melt, quench and vibrations of the glass with PET-MAD, 6 runs (120 atoms): 1,367 to 4,129 s each on 4 vCPUs (AMD EPYC, Intel Xeon).", "r²SCAN relaxation of the glass in the DFT code, 6 runs (120 atoms): 89 to 369 s each on 16 vCPUs (AMD EPYC, Intel Xeon).", "levels of the glass in the DFT code, once with HSE06 and twice with dielectric-dependent PBE0, 6 runs (120 atoms): 145 to 418 s each on 16 vCPUs (AMD EPYC, Intel Xeon).", "melt and quench of the insulator on the channel with PET-MAD, 10 runs (302 atoms): 867 to 3,947 s each on 16 vCPUs (AMD EPYC, Intel Xeon).", "r²SCAN relaxation of the stack in the DFT code, 10 runs (392 atoms): 369 to 1,184 s each on 16 vCPUs (Intel Xeon)."]}